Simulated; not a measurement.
{"material": "SnSe₂ on PtTeS", "family": "stacked monolayers of unlike semiconductors", "design": {"first": "PtTeS", "second": "SnSe2"}, "what": "The band offsets of one monolayer on another. The barrier for an electron is the second sheet's conduction edge less the first's, and for a hole the first's valence edge less the second's. Where a sheet's two faces are of different elements, the one named last faces the other sheet. A polar sheet's free structure may be given either way up. No sheet's stability was tested. Structures are Cartesian, in Å.", "method": "Each free sheet is relaxed in r²SCAN+rVV10 within its structure type, after a rough relaxation in PBEsol. Its band edges against the vacuum are HSE06's, with r²SCAN's shift by spin–orbit coupling. A slightly strained common cell, relaxed in r²SCAN+rVV10, adds the dipole that joining makes. It stands for a twisted or incommensurate stack, on which the spacing and binding depend. The sheets' mixing of states and screening of each other are left out, as are excitons, and an alloy is one ordered cell. All is in VASP, without spin polarisation.", "check_against_measurements": {"summary": "No barrier for electrons was scored against a measurement in this family. Five between dichalcogenides of Mo, W or Pt were missed by 0.07 eV on average (Baranowski 2017, Li 2021, Catanzaro 2023, Zhao 2024, Zhang 2025). The one that was found for another sheet, from MoS₂ into BN, is converted from two measurements for holes that disagree (Xing 2020, Huberich 2026), and the calculation is 1.3 eV under their mean. The barrier for holes failed its check, mostly through doubtful measurements that it missed by up to 2.8 eV, as from WSe₂ into SnS₂ (Zribi 2019). It was 0.4 to 0.5 eV too small into BN from three dichalcogenides (Ulstrup 2019, Sushko 2020, Magorrian 2022), and 0.4 too large from MoSe₂ into PbI₂ (Xiao 2020). From WS₂ into GaS it is 0.97 eV, against 0.58 for stoichiometric GaS and 0.92 for a sulphur-poor film (Lu 2021). The least change below is a guess from those misses. No binding energy was checked.", "properties": {"barrier for electrons": {"bar": "unchecked", "least_change_taken_as_resolved": "0.6 eV"}}, "failed": {"barrier for holes": "an error in a change of 1.12 eV, against a bar of 0.35 and 1.07 for predicting no change, mostly through three doubtful measurements among nine"}}, "caution": "Some of these results are doubtful; see the notes after them.", "first": {"name": "PtTeS", "formula": "PtTeS", "structure_type": "octahedra, like CdI₂", "edges_against_the_facing_vacuum_eV": {"r2SCAN": {"valence": -6.576, "conduction": -5.498}, "HSE06": {"valence": -6.78, "conduction": -5.339}, "HSE06_with_spin_orbit_shift": {"valence": -6.597, "conduction": -5.367}}, "edges_in_this_cell's_zone": ["Γ", "K"], "gap_eV": 1.23, "least_direct_gap_eV": 1.786, "vacuum_rise_from_far_to_facing_side_eV": 1.621, "before_relaxing": {"symbols": ["S", "Pt", "Te"], "cell": [[3.4463, 0.0, 0.0], [-1.72315, 2.984583, 0.0], [0.0, 0.0, 17.243592]], "positions": [[-0.0, 1.989722, 7.0], [0.0, 0.0, 8.359818], [1.72315, 0.994861, 10.243592]]}, "relaxed": {"symbols": ["S", "Pt", "Te"], "cell": [[3.755893, 0.0, 0.0], [-1.877947, 3.252699, 0.0], [0.0, 0.0, 16.6527]], "positions": [[-0.0, 2.168466, 7.0], [-0.0, 0.0, 8.208981], [1.877947, 1.084233, 9.6527]]}}, "second": {"name": "SnSe2", "formula": "SnSe2", "structure_type": "octahedra, like CdI₂", "edges_against_the_facing_vacuum_eV": {"r2SCAN": {"valence": -6.34, "conduction": -5.214}, "HSE06": {"valence": -6.574, "conduction": -5.08}, "HSE06_with_spin_orbit_shift": {"valence": -6.52, "conduction": -5.068}}, "edges_in_this_cell's_zone": ["Γ", "M"], "gap_eV": 1.452, "least_direct_gap_eV": 1.83, "vacuum_rise_from_far_to_facing_side_eV": -0.0, "before_relaxing": {"symbols": ["Se", "Sn", "Se"], "cell": [[3.7037, 0.0, 0.0], [-1.85185, 3.207498, 0.0], [0.0, 0.0, 16.922763]], "positions": [[-0.0, 2.138332, 7.0], [0.0, 0.0, 8.461381], [1.85185, 1.069166, 9.922763]]}, "relaxed": {"symbols": ["Se", "Sn", "Se"], "cell": [[3.819432, 0.0, 0.0], [-1.909716, 3.307725, 0.0], [0.0, 0.0, 17.158352]], "positions": [[-0.0, 2.20515, 7.0], [-0.0, 0.0, 8.579176], [1.909716, 1.102575, 10.158352]]}}, "alignment": "type I, with both carriers lowest in PtTeS", "barriers_from_first_into_second_eV": {"electron": 0.106, "hole": 0.116}, "stack": {"principal_strains": [[0.0085, 0.0085], [-0.0083, -0.0083]], "spacing_A": 3.32, "rigid_binding_meV_per_A2": 14.28, "rise_of_second_sheet_by_the_dipole_eV": -0.194, "before_relaxing": {"symbols": ["S", "Pt", "Te", "S", "Pt", "Te", "S", "Pt", "Te", "S", "Pt", "Te", "S", "Pt", "Te", "S", "Pt", "Te", "S", "Pt", "Te", "Se", "Sn", "Se", "Se", "Sn", "Se", "Se", "Sn", "Se", "Se", "Sn", "Se", "Se", "Sn", "Se", "Se", "Sn", "Se", "Se", "Sn", "Se"], "cell": [[10.021566, 0.0, 0.0], [-5.010782, 8.67893, 0.0], [0.0, 0.0, 23.150052]], "positions": [[4.294957, 0.826565, 9.6527], [6.442435, 1.239847, 8.443719], [5.010783, 2.892977, 7.0], [3.579131, 4.546107, 9.6527], [5.726609, 4.959389, 8.443719], [4.294957, 6.612519, 7.0], [0.715826, 2.066412, 9.6527], [2.863305, 2.479694, 8.443719], [1.431653, 4.132825, 7.0], [2.863305, 8.265648, 9.6527], [0.0, 0.0, 8.443719], [8.589914, 1.65313, 7.0], [1e-06, 5.785954, 9.6527], [2.147479, 6.199236, 8.443719], [0.715827, 7.852366, 7.0], [7.158261, 3.306259, 9.6527], [-0.715826, 3.719542, 8.443719], [-2.147478, 5.372672, 7.0], [-3.57913, 7.025801, 9.6527], [-1.431652, 7.439083, 8.443719], [2.147478, 0.413283, 7.0], [2.457479, 5.542671, 16.150052], [1.741653, 7.609083, 14.570876], [0.310001, 5.955954, 12.9917], [5.320783, 3.062977, 16.150052], [4.604957, 5.129389, 14.570876], [3.173305, 3.476259, 12.9917], [8.184087, 0.583282, 16.150052], [7.468261, 2.649694, 14.570876], [6.036609, 0.996565, 12.9917], [-1.121652, 4.302824, 16.150052], [-1.837478, 6.369236, 14.570876], [6.752436, 4.716106, 12.9917], [1.741652, 1.82313, 16.150052], [1.025826, 3.889542, 14.570876], [-0.405826, 2.236412, 12.9917], [-0.405825, 8.022366, 16.150052], [3.889131, 1.409847, 14.570876], [-2.553304, 8.435648, 12.9917], [6.03661, 6.782518, 16.150052], [0.31, 0.17, 14.570876], [3.889131, 7.195801, 12.9917]]}, "relaxed": {"symbols": ["S", "Pt", "Te", "S", "Pt", "Te", "S", "Pt", "Te", "S", "Pt", "Te", "S", "Pt", "Te", "S", "Pt", "Te", "S", "Pt", "Te", "Se", "Sn", "Se", "Se", "Sn", "Se", "Se", "Sn", "Se", "Se", "Sn", "Se", "Se", "Sn", "Se", "Se", "Sn", "Se", "Se", "Sn", "Se"], "cell": [[10.021566, 0.0, 0.0], [-5.010782, 8.67893, 0.0], [0.0, 0.0, 23.123998]], "positions": [[4.292241, 0.828091, 9.62508], [6.441743, 1.239835, 8.426326], [5.012204, 2.893636, 7.0], [3.583481, 4.553781, 9.617879], [5.72741, 4.959801, 8.427262], [4.296342, 6.611786, 7.005092], [0.726066, 2.065185, 9.617525], [2.864535, 2.480001, 8.426397], [1.432386, 4.133546, 7.003816], [2.857923, 8.27225, 9.622368], [0.000278, -0.000592, 8.427327], [8.588392, 1.650521, 7.002863], [-0.00576, 5.783046, 9.602881], [2.14834, 6.201007, 8.425815], [0.713643, 7.852893, 7.002581], [7.159468, 3.298338, 9.622639], [-0.715824, 3.717389, 8.425012], [-2.146184, 5.372001, 7.003737], [-3.582107, 7.021435, 9.625156], [-1.434294, 7.43978, 8.42662], [2.146668, 0.41549, 7.004647], [2.460036, 5.5423, 16.122447], [1.743741, 7.61001, 14.530053], [0.314785, 5.959016, 12.953169], [5.321226, 3.063515, 16.118829], [4.605563, 5.131568, 14.528888], [3.169704, 3.467169, 12.940702], [8.184479, 0.58018, 16.121771], [7.468709, 2.648714, 14.527746], [6.039787, 0.997756, 12.933587], [-1.122052, 4.302803, 16.122154], [-1.842003, 6.370641, 14.531801], [6.751508, 4.722172, 12.936509], [1.739532, 1.822183, 16.122486], [1.026747, 3.888962, 14.533424], [-0.415317, 2.237842, 12.940959], [-0.406819, 8.024063, 16.121277], [3.889302, 1.407976, 14.526991], [-2.552558, 8.438653, 12.934082], [6.037132, 6.784789, 16.123998], [0.311211, 0.169277, 14.530511], [3.894008, 7.189804, 12.935598]]}}, "notes_on_the_results": {"warnings": ["One barrier is too near zero for this method to settle the type of alignment."]}, "run_times": ["r²SCAN+rVV10 relaxation of a free sheet in VASP, on 8×8 k-points, 2 runs (3 atoms): 211 to 341 s each on 16 vCPUs (AMD EPYC, Intel Xeon).", "r²SCAN and HSE06 bands of a free sheet in VASP, on 12×12 k-points, 2 runs (3 atoms): 122 to 139 s each on 16 vCPUs (AMD EPYC, Intel Xeon).", "r²SCAN bands of a free sheet with spin–orbit coupling in VASP, on 24×24 k-points, 2 runs (3 atoms): 206 s each on 16 vCPUs (AMD EPYC, Intel Xeon).", "r²SCAN+rVV10 search for the stack's spacing in VASP, on 2×2 k-points (42 atoms): 508 s on 16 vCPUs (AMD EPYC).", "r²SCAN+rVV10 relaxation of the stack in VASP, on 2×2 k-points (42 atoms): 1,634 s on 16 vCPUs (AMD EPYC).", "r²SCAN+rVV10 energy and dipole of the stack in VASP, on 2×2 k-points (42 atoms): 489 s on 16 vCPUs (Intel Xeon).", "r²SCAN+rVV10 energy and dipole of the stack's lower sheet in VASP, on 2×2 k-points (21 atoms): 168 s on 16 vCPUs (AMD EPYC).", "r²SCAN+rVV10 energy and dipole of the stack's upper sheet in VASP, on 2×2 k-points (21 atoms): 201 s on 16 vCPUs (AMD EPYC)."]}